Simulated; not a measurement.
{"material": "amorphous SiO₂/largely crystalline HfO₂ with an oxide layer of 75% Zr and 25% Al", "family": "dipole layers between amorphous silica and largely crystalline hafnia", "design": {"dopant": "Zr", "codopant": "Al", "share": 25}, "added_cations_1e14_per_cm2": {"Al": 1.81, "Zr": 5.44}, "method": "Learned potentials made this structure. NEP89 quenched the two films, and PET-MAD relaxed them, and then, with every mass set to 25 u, melted the middle of the stack at 5000 K, held it at 3200 K for 4.5 ps, cooled it to 1400 K in 9 ps and then to 100 K, and relaxed it. r²SCAN at 500 eV (PAW, Γ point, dipole correction) then relaxed it for up to 12 steps, towards 0.12 eV/Å. Atoms tagged 0 stayed where the potentials put them, and those tagged 2 moved as one body. The undoped stacks' and crystalline oxides' values were calculated beforehand in the DFT code, with the same PAW files. A threshold shift is the vacuum step of a blank, which is the same stack with a layer of HfO₂, less this stack's.", "check_against_measurements": "This method missed its check: for six elements, differences between mean shifts were 0.32 V off, where 0.25 was allowed and predicting no change gives 0.44. That supports a large change's direction, and not its size. The other quantities are unchecked. Measured with Al alone, in other stacks: +40 mV for each 10¹⁴/cm² (Suarez-Segovia et al., IEEE Electron Device Letters), and +0.12 V for 0.56 nm of its oxide (Zheng et al., IEEE Transactions on Electron Devices, 2022). No measured shift was compared for Zr.", "limits": "There is no silicon channel, gate metal or fixed charge, and the layer was put at the interface by hand. The potentials have no explicit long-range electrostatics. PET-MAD's energies favour large dipoles more than r²SCAN's do, so it probably exaggerates differences between layers. The slab's free faces can set its gap. The melt's height is fixed by an assumed volume for each oxide, which the added thickness mostly repeats.", "note": "This is one small glass. Its step scatters from glass to glass by 0.6 to 1.2 V, depending on the layer, so only the mean of many is a prediction. A state's shares are as the DFT code divides it among the atoms, and another division would give other shares.", "zero_of_the_shifts": "The blank only adds HfO₂ to HfO₂, which should shift nothing, yet its vacuum step lies 0.26 ± 0.05 V from that of the stack with no layer, for an unknown cause. So the zero of these shifts is unsure by about that much, and those from the blank were mostly more negative than the measured ones. This layer's mean shift is negative from the blank and positive from the stack with no layer, so the calculation doesn't show which way it moves a threshold.", "threshold_shift_of_all_cells_V": {"mean": -0.049, "standard_error": 0.066, "cells": 128, "mean_from_the_stack_with_no_layer": 0.216}, "r2SCAN": {"vacuum_step_hafnia_less_silica_eV": -2.04, "slab_gap_eV": 4.012, "highest_filled_state_shares": {"O": 0.94, "Si": 0.0, "Hf": 0.04, "Zr": 0.01, "Al": 0.0}, "lowest_empty_state_shares": {"O": 0.38, "Si": 0.0, "Hf": 0.5, "Zr": 0.11, "Al": 0.0}, "threshold_shift_V": 0.675, "largest_force_left_eV_per_angstrom": 0.099, "dopants": {"Al": {"effective_coordination_number": 3.86, "oxygen_bond_angstrom": 1.748, "share_of_its_oxygens_on_Si": 0.57, "share_of_its_oxygens_on_Hf": 0.29}, "Zr": {"effective_coordination_number": 5.53, "oxygen_bond_angstrom": 2.089, "share_of_its_oxygens_on_Si": 0.28, "share_of_its_oxygens_on_Hf": 0.72}}, "Si_O_Si_bridges": 40, "oxygens_on_one_Si": 16, "O_O_bonds": 0}, "structure_from_the_learned_potentials": {"cell_angstrom": [10.5, 10.5, 29.0], "elements": "O O O O O Si Si O Si Si Si Si O O O O O O Si O O O Si O Si Si O Si Si O O O O O O Si O O O O Si O O O O Si Si Si O O O Si Si Si O O O O O O O Si O O O Si O O Si Si O O Hf O O O Hf Hf O O O O Hf O O Hf O O Hf O Hf O O O Hf O O O O O Hf Hf O O O O O O O Hf O O O O O O O Hf Hf Hf Hf O O O O O Hf O O Hf Hf O O Hf Hf O O Hf Hf O Hf Hf O O O O O Zr Zr O O O O O Zr O O Zr Al O O O O Zr Zr O Al", "tags": "00011101110100101100001110110011101000110001010010101100001001111000111112211211212111211122221112222112222221121112112221112222221211211211122111111111111111111111111", "positions_angstrom": [[0.65, 7.372, 8.648], [7.923, 1.244, 8.877], [8.606, 9.774, 5.864], [1.99, 4.091, 18.289], [0.79, 9.212, 10.4], [8.183, 6.647, 9.908], [7.054, 9.508, 6.307], [6.665, 3.379, 9.945], [8.056, 2.851, 9.241], [5.403, 3.478, 10.993], [3.577, 5.791, 7.239], [10.177, 0.847, 12.764], [9.646, 9.429, 8.172], [1.666, 3.479, 5.312], [7.179, 6.539, 11.114], [0.365, 2.667, 7.41], [9.814, 4.311, 12.36], [5.524, 4.576, 12.117], [6.63, 6.561, 7.042], [2.725, 1.775, 6.934], [2.504, 6.864, 6.64], [7.392, 6.573, 8.487], [9.962, 0.947, 17.021], [7.444, 8.949, 13.943], [4.804, 1.418, 13.079], [6.426, 0.661, 8.615], [5.462, 0.222, 9.882], [10.161, 4.343, 10.744], [10.016, 9.482, 6.604], [9.395, 3.806, 5.54], [9.397, 3.037, 10.132], [9.541, 4.789, 15.155], [2.955, 0.207, 10.881], [0.58, 0.2, 6.421], [4.833, 10.366, 12.543], [1.262, 1.297, 7.424], [8.175, 3.65, 7.852], [7.003, 2.709, 5.613], [5.734, 1.282, 14.46], [3.935, 3.706, 10.289], [0.353, 3.848, 6.264], [1.536, 0.612, 8.852], [5.041, 6.431, 7.331], [0.429, 1.088, 11.322], [3.737, 4.37, 6.493], [9.327, 5.245, 13.577], [5.783, 1.675, 5.922], [3.136, 2.977, 5.928], [9.378, 5.543, 10.005], [4.432, 2.27, 5.195], [8.581, 1.179, 13.0], [7.929, 3.869, 6.266], [2.834, 4.925, 10.206], [1.419, 0.198, 10.401], [6.676, 9.743, 7.88], [6.801, 7.912, 6.137], [5.627, 1.62, 7.557], [6.175, 0.134, 5.481], [9.972, 6.694, 13.337], [0.434, 5.36, 6.88], [0.163, 8.031, 6.187], [10.276, 8.53, 9.359], [8.972, 8.038, 10.142], [5.511, 2.103, 11.823], [0.394, 6.163, 17.759], [0.928, 6.899, 7.093], [2.892, 5.455, 8.671], [7.207, 5.324, 6.155], [4.441, 10.07, 10.975], [3.866, 7.367, 12.081], [1.283, 4.43, 10.518], [3.284, 6.082, 11.28], [3.522, 2.822, 18.264], [1.594, 0.18, 21.792], [10.339, 8.285, 23.802], [7.012, 6.672, 20.272], [2.627, 8.678, 14.985], [3.342, 1.596, 22.275], [3.327, 6.39, 19.962], [6.665, 9.438, 19.21], [6.843, 0.226, 23.747], [0.638, 8.604, 15.427], [10.34, 6.845, 22.278], [2.806, 7.887, 13.17], [6.658, 9.998, 16.368], [8.676, 5.391, 19.585], [5.09, 7.959, 21.988], [3.494, 2.131, 16.455], [1.229, 5.482, 19.675], [0.51, 1.716, 13.817], [5.091, 9.432, 23.377], [8.602, 5.431, 21.792], [3.341, 0.227, 23.748], [8.588, 7.957, 21.99], [2.057, 2.17, 14.888], [3.137, 1.465, 19.797], [4.879, 4.146, 18.529], [6.837, 8.285, 23.805], [5.091, 2.711, 21.985], [6.842, 5.476, 23.747], [5.091, 4.182, 23.375], [1.62, 10.394, 19.688], [7.784, 6.29, 17.916], [10.344, 5.476, 23.752], [3.341, 5.477, 23.75], [3.342, 8.287, 23.802], [8.602, 0.179, 21.792], [1.593, 5.429, 21.793], [10.343, 0.225, 23.75], [0.147, 8.189, 17.385], [1.39, 8.494, 19.07], [8.592, 2.708, 21.99], [5.273, 7.25, 18.319], [8.898, 7.87, 16.198], [8.976, 8.886, 18.509], [1.59, 7.958, 21.991], [9.227, 0.346, 15.704], [7.169, 8.21, 17.515], [3.34, 6.847, 22.277], [6.839, 6.846, 22.278], [1.592, 9.432, 23.377], [3.48, 9.391, 20.138], [10.313, 4.186, 19.825], [4.112, 9.833, 17.834], [5.096, 0.184, 21.792], [10.343, 3.035, 23.799], [8.592, 9.431, 23.377], [6.84, 3.036, 23.801], [1.594, 2.708, 21.988], [1.594, 4.181, 23.377], [8.484, 0.004, 19.676], [3.344, 3.036, 23.802], [5.402, 1.532, 18.039], [5.392, 5.702, 19.651], [6.84, 1.598, 22.276], [10.222, 6.72, 20.219], [6.924, 1.353, 20.114], [8.595, 4.181, 23.377], [3.411, 8.02, 18.554], [7.049, 4.153, 19.709], [7.095, 2.84, 18.221], [10.343, 1.595, 22.275], [5.092, 5.432, 21.791], [0.394, 2.208, 16.65], [8.669, 1.317, 18.045], [0.519, 10.398, 17.715], [7.682, 5.464, 13.75], [0.387, 4.276, 16.798], [9.531, 8.354, 14.252], [3.447, 2.145, 13.475], [8.82, 4.081, 17.644], [10.36, 0.786, 20.162], [2.724, 0.126, 15.266], [1.691, 4.072, 15.374], [7.59, 0.374, 14.55], [6.47, 6.985, 15.792], [4.641, 8.981, 15.121], [7.67, 5.262, 16.133], [5.956, 8.041, 14.496], [2.538, 7.748, 16.79], [10.244, 9.753, 13.082], [6.613, 3.656, 16.445], [4.334, 8.444, 10.944], [5.111, 0.109, 19.596], [4.696, 0.35, 16.212], [5.28, 7.104, 13.061], [6.492, 5.88, 12.496]]}, "structure_after_r2SCAN": {"cell_angstrom": [10.5, 10.5, 29.0], "elements": "O O O O O Si Si O Si Si Si Si O O O O O O Si O O O Si O Si Si O Si Si O O O O O O Si O O O O Si O O O O Si Si Si O O O Si Si Si O O O O O O O Si O O O Si O O Si Si O O Hf O O O Hf Hf O O O O Hf O O Hf O O Hf O Hf O O O Hf O O O O O Hf Hf O O O O O O O Hf O O O O O O O Hf Hf Hf Hf O O O O O Hf O O Hf Hf O O Hf Hf O O Hf Hf O Hf Hf O O O O O Zr Zr O O O O O Zr O O Zr Al O O O O Zr Zr O Al", "tags": "00011101110100101100001110110011101000110001010010101100001001111000111112211211212111211122221112222112222221121112112221112222221211211211122111111111111111111111111", "positions_angstrom": [[0.65, 7.372, 8.648], [7.923, 1.244, 8.877], [8.606, 9.774, 5.864], [2.27, 4.206, 18.151], [0.769, 9.218, 10.403], [8.22, 6.601, 9.881], [7.054, 9.508, 6.307], [6.751, 3.46, 9.956], [8.093, 2.85, 9.235], [5.497, 3.493, 11.003], [3.577, 5.791, 7.239], [10.27, 0.942, 12.724], [9.646, 9.429, 8.172], [1.666, 3.479, 5.312], [7.222, 6.418, 11.08], [0.365, 2.667, 7.41], [9.897, 4.301, 12.303], [5.608, 4.498, 12.224], [6.63, 6.561, 7.042], [2.725, 1.775, 6.934], [2.504, 6.864, 6.64], [7.392, 6.573, 8.487], [10.172, 1.01, 16.899], [7.587, 8.982, 13.85], [4.948, 1.424, 12.996], [6.426, 0.661, 8.615], [5.457, 0.219, 9.858], [10.232, 4.328, 10.686], [10.016, 9.482, 6.604], [9.395, 3.806, 5.54], [9.462, 3.022, 10.086], [9.725, 4.826, 15.073], [2.968, 0.143, 10.88], [0.58, 0.2, 6.421], [4.885, 10.365, 12.503], [1.262, 1.297, 7.424], [8.175, 3.65, 7.852], [7.003, 2.709, 5.613], [5.899, 1.301, 14.358], [4.035, 3.729, 10.292], [0.353, 3.848, 6.264], [1.536, 0.612, 8.852], [5.041, 6.431, 7.331], [0.494, 1.142, 11.274], [3.737, 4.37, 6.493], [9.481, 5.278, 13.504], [5.783, 1.675, 5.922], [3.136, 2.977, 5.928], [9.447, 5.527, 9.946], [4.432, 2.27, 5.195], [8.698, 1.345, 12.957], [7.929, 3.869, 6.266], [2.902, 4.914, 10.2], [1.44, 0.182, 10.386], [6.676, 9.743, 7.88], [6.801, 7.912, 6.137], [5.627, 1.62, 7.557], [6.175, 0.134, 5.481], [10.142, 6.716, 13.239], [0.434, 5.36, 6.88], [0.163, 8.031, 6.187], [10.269, 8.524, 9.357], [8.974, 8.007, 10.141], [5.663, 2.061, 11.725], [0.57, 6.231, 17.654], [0.928, 6.899, 7.093], [2.892, 5.455, 8.671], [7.207, 5.324, 6.155], [4.465, 10.045, 10.948], [3.973, 7.351, 12.05], [1.36, 4.411, 10.509], [3.38, 6.064, 11.27], [3.788, 2.924, 18.127], [1.854, 0.279, 21.65], [10.598, 8.384, 23.66], [7.273, 6.794, 20.134], [2.791, 8.754, 14.909], [3.601, 1.695, 22.134], [3.588, 6.472, 19.835], [6.887, 9.538, 19.093], [7.103, 0.325, 23.605], [0.8, 8.681, 15.315], [10.599, 6.944, 22.137], [2.918, 7.902, 13.126], [6.841, 10.05, 16.27], [8.939, 5.477, 19.446], [5.35, 8.058, 21.846], [3.703, 2.226, 16.334], [1.489, 5.573, 19.542], [0.682, 1.761, 13.75], [5.351, 9.532, 23.235], [8.862, 5.53, 21.651], [3.601, 0.326, 23.606], [8.848, 8.056, 21.849], [2.24, 2.247, 14.79], [3.393, 1.576, 19.667], [5.189, 4.202, 18.421], [7.097, 8.384, 23.663], [5.35, 2.81, 21.843], [7.102, 5.574, 23.606], [5.351, 4.281, 23.234], [1.862, 10.494, 19.546], [7.914, 6.337, 17.818], [10.604, 5.575, 23.61], [3.601, 5.576, 23.608], [3.602, 8.386, 23.661], [8.862, 0.278, 21.651], [1.853, 5.528, 21.651], [10.603, 0.324, 23.608], [0.359, 8.259, 17.276], [1.613, 8.583, 18.974], [8.851, 2.807, 21.848], [5.489, 7.367, 18.194], [9.093, 7.86, 16.105], [9.19, 8.972, 18.376], [1.85, 8.057, 21.85], [9.413, 0.382, 15.613], [7.363, 8.288, 17.412], [3.599, 6.946, 22.135], [7.098, 6.945, 22.137], [1.851, 9.531, 23.236], [3.721, 9.477, 20.036], [10.59, 4.267, 19.69], [4.279, 9.936, 17.738], [5.356, 0.282, 21.65], [10.603, 3.134, 23.658], [8.851, 9.53, 23.236], [7.099, 3.136, 23.659], [1.854, 2.807, 21.846], [1.853, 4.28, 23.235], [8.718, 0.095, 19.543], [3.603, 3.135, 23.66], [5.626, 1.607, 17.896], [5.678, 5.805, 19.504], [7.1, 1.697, 22.135], [10.473, 6.809, 20.078], [7.167, 1.457, 19.974], [8.854, 4.28, 23.235], [3.626, 8.115, 18.451], [7.312, 4.251, 19.644], [7.319, 2.942, 18.142], [10.602, 1.694, 22.134], [5.352, 5.531, 21.649], [0.601, 2.275, 16.538], [8.895, 1.396, 17.926], [0.739, 10.47, 17.592], [7.841, 5.515, 13.71], [0.601, 4.341, 16.7], [9.677, 8.369, 14.17], [3.617, 2.205, 13.374], [9.032, 4.158, 17.572], [10.606, 0.881, 20.023], [2.9, 0.206, 15.192], [1.878, 4.155, 15.264], [7.767, 0.408, 14.454], [6.649, 7.048, 15.695], [4.802, 9.034, 15.051], [7.854, 5.331, 16.031], [6.103, 8.088, 14.409], [2.7, 7.827, 16.709], [10.259, 9.844, 13.034], [6.847, 3.701, 16.333], [4.42, 8.422, 10.906], [5.338, 0.207, 19.469], [4.876, 0.429, 16.108], [5.391, 7.104, 13.02], [6.575, 5.832, 12.504]]}, "run_times": ["melt and quench of 2 cells with the learned potential PET-MAD, 64 runs (167 atoms): 2,811 to 7,148 s each on 4 vCPUs (AMD EPYC, Intel Xeon).", "r²SCAN relaxation, 128 runs (167 atoms): 130 to 963 s each on 16 vCPUs (AMD EPYC, Intel Xeon).", "HSE06 single point, 4 runs (167 atoms): 444 to 1,041 s each on 16 vCPUs (AMD EPYC, Intel Xeon)."]}